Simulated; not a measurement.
{"formula": "Cr4MnRh15", "space_group": "P4/mmm", "property": "electric field gradients and quadrupole couplings", "method": {"name": "r²SCAN", "program": "dft", "known_error": "In our tests on 74 crystals, none a known magnet or with a U, 83 quadrupole couplings lay typically 10% from the measured ones, but small ones can be far off, and in four salts with nearly degenerate d orbitals Fe's Mössbauer splittings were mostly 1.6 to 3 times too large."}, "notes": ["The gradients are for atoms at rest. Vzz is the tensor's principal value of largest size. A coupling is the size of eQVzz/h, for the isotope's tabulated quadrupole moment Q (Stone, IAEA, INDC(NDS)-0833, 2021). A site's number counts its element's sites in the structure's order.", "The gradients are those of the magnetic state, whose order, uneven filling of the orbitals or slight distortion can give a site a gradient or an asymmetry that the structure's symmetry forbids. Where it makes a site's atoms differ, the largest is given. An NQR line leaves out the hyperfine field of that order, which would split it.", "The remaining notes are on the crystal's structure and ground state.", "r²SCAN puts the magnetic metals Cr, Fe and Co too low in energy beside many of their compounds, so one that has been made can seem unstable, most of all where that element is among its competing phases.", "r²SCAN can give a metal moments that are too large, or that the real one lacks, and can choose the wrong order."], "caution": "Some of these results are doubtful; see the notes after them.", "structure": {"cell": {"a": 3.79, "c": 18.949}, "sites": [["Cr", "2g", 0, 0, 0.2], ["Cr", "2g", 0, 0, 0.4005], ["Mn", "1a", 0, 0, 0], ["Rh", "1c", 0.5, 0.5, 0], ["Rh", "2e", 0, 0.5, 0.5], ["Rh", "2h", 0.5, 0.5, 0.2008], ["Rh", "2h", 0.5, 0.5, 0.4], ["Rh", "4i", 0, 0.5, 0.1014], ["Rh", "4i", 0, 0.5, 0.3003]], "relaxed_in": "r²SCAN", "starting_structure": "a calculated one from the Alexandria database"}, "values": {"sites": {"Cr1": {"Vzz_1e21_V_per_m2": null}, "Cr2": {"Vzz_1e21_V_per_m2": null}, "Mn": {"Vzz_1e21_V_per_m2": -0.04, "asymmetry": 0.0, "Vzz_axis": "along c", "isotope": "55Mn", "quadrupole_coupling_size_MHz": 0.327, "highest_NQR_line_MHz": 0.098}, "Rh1": {"Vzz_1e21_V_per_m2": -1.71, "asymmetry": 0.0}, "Rh2": {"Vzz_1e21_V_per_m2": -1.67, "asymmetry": 0.09}, "Rh3": {"Vzz_1e21_V_per_m2": -1.95, "asymmetry": 0.0}, "Rh4": {"Vzz_1e21_V_per_m2": -1.59, "asymmetry": 0.0}, "Rh5": {"Vzz_1e21_V_per_m2": -1.96, "asymmetry": 0.04}, "Rh6": {"Vzz_1e21_V_per_m2": -1.54, "asymmetry": 0.01}}}, "ground_state": {"method": "r²SCAN", "program": "dft", "energy_above_hull_meV_per_atom": 3, "magnetic_order": "antiferromagnetic"}, "notes_on_the_results": {"notes": ["In 10²¹ V/m², Vzz comes out as −0.17 (asymmetry 0.00) at Cr1 and +0.01 (asymmetry 0.00) at Cr2. That isn't given as a value, since it changes much with the k-points.", "At Mn, a coarser mesh of k-points changes the gradient by 57%.", "By Löwdin's projections, Mn's d orbitals hold 5.47 electrons, and dxy + dx²−y² − (dxz + dyz)/2 − dz² is −0.01, with z along the axis of Vzz. These counts move charge from anions to cations, so they compare only between sites with like neighbours, and to about 0.03 electron. A positive imbalance makes Vzz more positive, but uneven p orbitals, which aren't counted, often outweigh it.", "At Rh1, Rh2, Rh3, Rh4, Rh5 and Rh6, a coarser mesh of k-points may change the gradient by up to a quarter, or by 0.04 × 10²¹ V/m² where it is small."]}, "run_times": {"this_property": ["r²SCAN single point with electric field gradients, 2 runs (40 atoms, spin-polarised): 77 s (128 k-points) and 2.1 min (200 k-points) on 16 vCPUs (Intel Xeon).", "r²SCAN single point (40 atoms, 256 k-points, spin-polarised): 2.5 min on 16 vCPUs (Intel Xeon).", "Together these used 94 vCPU-minutes."]}}